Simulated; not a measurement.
{"formula": "NaTlHgCl4", "space_group": "P2_1/m", "property": "electric field gradients and quadrupole couplings", "method": {"name": "r²SCAN+rVV10", "program": "dft", "known_error": "These runs use's own PAW data, which differ from the ground state's."}, "notes": ["The gradients are for atoms at rest. Vzz is the tensor's principal value of largest size. A coupling is the size of eQVzz/h, for the isotope's tabulated quadrupole moment Q (Stone, IAEA, INDC(NDS)-0833, 2021). A site's number counts its element's sites in the structure's order.", "Spin–orbit coupling is left out, which can move the gradients at and beside Tl and Hg. In our tests it moved some heavy elements' by next to nothing, and Bi's in Bi₂Se₃ by over half.", "We haven't compared a gradient at Tl and Hg with measurement, so the known error doesn't cover it.", "The remaining notes are on the crystal's structure and ground state.", "Without spin–orbit coupling, the gap in r²SCAN+rVV10 of a halide of Tl or Pb is typically about 10% too narrow."], "structure": {"cell": {"a": 6.909, "b": 6.945, "c": 8.44, "beta": 106.64}, "sites": [["Na", "2e", 0.2103, 0.25, 0.0561], ["Tl", "2e", 0.2226, 0.25, 0.5456], ["Hg", "2e", 0.7549, 0.25, 0.1695], ["Cl", "2e", 0.5033, 0.25, 0.8941], ["Cl", "2e", 0.5609, 0.25, 0.376], ["Cl", "4f", -0.0222, 0.0107, 0.7794]], "relaxed_in": "r²SCAN+rVV10", "starting_structure": "a calculated one from the Alexandria database"}, "values": {"sites": {"Na": {"Vzz_1e21_V_per_m2": -0.69, "asymmetry": 0.02, "isotope": "23Na", "quadrupole_coupling_size_MHz": 1.73, "highest_NQR_line_MHz": 0.863}, "Tl": {"Vzz_1e21_V_per_m2": -8.23, "asymmetry": 0.66}, "Hg": {"Vzz_1e21_V_per_m2": 11.3, "asymmetry": 0.79, "Vzz_axis": "along b", "isotope": "201Hg", "quadrupole_coupling_size_MHz": 106, "highest_NQR_line_MHz": 58.2}, "Cl1": {"Vzz_1e21_V_per_m2": 15.9, "asymmetry": 0.08, "isotope": "35Cl", "quadrupole_coupling_size_MHz": 31.4, "highest_NQR_line_MHz": 15.7}, "Cl2": {"Vzz_1e21_V_per_m2": 15.6, "asymmetry": 0.05, "isotope": "35Cl", "quadrupole_coupling_size_MHz": 30.8, "highest_NQR_line_MHz": 15.4}, "Cl3": {"Vzz_1e21_V_per_m2": 10.6, "asymmetry": 0.13, "isotope": "35Cl", "quadrupole_coupling_size_MHz": 20.9, "highest_NQR_line_MHz": 10.5}}}, "ground_state": {"method": "r²SCAN+rVV10", "program": "dft", "energy_above_hull_meV_per_atom": 80, "magnetic_order": "none"}, "run_times": {"this_property": ["r²SCAN+rVV10 single point with electric field gradients (14 atoms, 96 k-points): 31 s on 4 vCPUs (Intel Xeon)."]}}